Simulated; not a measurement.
{"formula": "Co8MnS8", "space_group": "Fm-3m", "property": "magnetic ordering temperature, exchange couplings and magnons", "method": {"name": "r²SCAN linear response, with a classical Monte Carlo", "program": "The DFT code and UppASD 6.0.2"}, "notes": ["The spins are turned slightly, with all the electrons free to relax, and the energy is mapped on E = −Σ J e·e over pairs of unit vectors, so a positive J favours parallel spins.", "The model leaves out anisotropy, which can hold a collinear order against a small gain.", "The Curie–Weiss temperature is much rougher than an ordering temperature, and can have the wrong sign where couplings compete.", "A coupling's neighbours are the number of such pairs that an atom of its first site has, on average.", "The remaining notes are on the crystal's structure and ground state.", "r²SCAN can give a metal moments that are too large, or that the real one lacks, and can choose the wrong order.", "r²SCAN puts the magnetic metals Cr, Fe and Co too low in energy beside many of their compounds, so this crystal's energy above the hull may be too high."], "caution": "Some of these results are doubtful; see the notes after them.", "values": {"curie_temperature_K": null, "mean_field_temperature_K": null, "curie_weiss_temperature_K": -837, "model_keeps_the_order": false, "magnon_bandwidth_meV": null, "mean_spins_with_what_they_induce_μB": {"Co": 0.98, "Mn": 3.67}, "chief_couplings": [{"pair": "Co–Co", "distance_Å": 2.53, "neighbours": 2, "spins": "parallel", "J_meV": -10.7}, {"pair": "Co–Co", "distance_Å": 2.53, "neighbours": 1, "spins": "opposed", "J_meV": -0.6}, {"pair": "Co–Co", "distance_Å": 3.51, "neighbours": 0.5, "spins": "parallel", "J_meV": -39.0}, {"pair": "Co–Co", "distance_Å": 3.51, "neighbours": 2.5, "spins": "80% opposed", "J_meV": -17.6}, {"pair": "Co–Co", "distance_Å": 3.57, "neighbours": 0.5, "spins": "parallel", "J_meV": -27.3}, {"pair": "Co–Co", "distance_Å": 3.57, "neighbours": 2.5, "spins": "80% opposed", "J_meV": -15.3}, {"pair": "Co–Co", "distance_Å": 4.32, "neighbours": 1, "spins": "opposed", "J_meV": -14.0}, {"pair": "Co–Co", "distance_Å": 4.32, "neighbours": 2, "spins": "opposed", "J_meV": -7.6}, {"pair": "Co–Co", "distance_Å": 4.38, "neighbours": 1, "spins": "opposed", "J_meV": -15.1}, {"pair": "Co–Mn", "distance_Å": 4.15, "neighbours": 1.5, "spins": "opposed", "J_meV": -22.5}, {"pair": "Co–Mn", "distance_Å": 4.15, "neighbours": 1.5, "spins": "parallel", "J_meV": -12.5}]}, "structure": {"cell": {"a": 10.014}, "sites": [["Co", "32f", 0.3738, 0.3738, 0.3738], ["Mn", "4a", 0, 0, 0], ["S", "8c", 0.25, 0.25, 0.25], ["S", "24e", 0.2473, 0, 0]], "relaxed_in": "r²SCAN", "starting_structure": "a guess, made by putting other elements into another crystal's structure, and relaxing or resizing it with learned potentials"}, "ground_state": {"method": "r²SCAN", "program": "dft", "energy_above_hull_meV_per_atom": 115, "magnetic_order": "ferrimagnetic"}, "notes_on_the_results": {"notes": ["In this calculation it is a metal.", "All of one atom's couplings add up to: Co +45.9, Mn +135 meV. In such a sum each counts as positive where it favours this order. The model fades them out between 12 and 24 Å, and each sum is of the faded ones, though the chief couplings are given whole. Pairs that the crystal's symmetry relates have different couplings in this order, which no Heisenberg model on a rigid lattice would give. One cause may be that the order strains the cell, so that the pairs' lengths differ from those listed by up to 0.02 Å. The couplings are therefore averaged, and then add up to: Co +63.8, Mn +8.03 meV. In the model, parallel spins lie 164 meV per spin above this order, with the structure held.", "Cooled in UppASD, the model ends in a spiral or canted state, 6.8 meV per spin below this order. That gain is 19.1% of the cooled state's energy. In that state the Co–Mn pairs at 4.15 Å that are parallel in this order have a mean cosine of −0.22, and the Co–Mn pairs at 4.15 Å that are opposed in this order have a mean cosine of −0.22. That is for the averaged couplings. With those that were calculated, a small turn lowers this order's energy markedly, so a canted state or another order may lie lower.", "In a classical Monte Carlo (UppASD) the cooled state orders at 149 K, against 391 K in mean field. Since that state isn't the collinear order that was calculated, neither of its temperatures is given as a value. Couplings from small turns may not hold so far from the calculated order, so they suggest only that turning some spins would lower it. Pairs with the small moments of Co carry 58% of the couplings. Such moments change their size as they turn, which the model leaves out, so the temperatures are rough. In a ferrimagnet the Curie–Weiss temperature describes only the susceptibility far above the transition, and says little about the transition itself.", "The response is on a k-mesh of 343 points, with a smearing of 0.1 eV.", "A metal's distant couplings converge slowly. In our test on 142 metals of up to 16 atoms, by the force theorem, a k-mesh 1.5 times as fine, with the couplings faded out by 36 Å, changed the mean-field temperature by a median 1%. It changed those stiffnesses and magnon speeds that we would give as values by a median 3%, and one in ten by over 14%, and it reversed the order's stability against small turns in 9 of the metals.", "The remaining notes are on the crystal's structure and ground state.", "In its magnetic order, a distortion shifts atoms by up to 0.02 Å, which is averaged out in the structure that is given."]}, "run_times": {"this_property": ["r²SCAN single point with exchange couplings (17 atoms, 7×7×7 k-mesh, spin-polarised): 21 min on 16 vCPUs (Intel Xeon).", "UppASD, classical Heisenberg Monte Carlo temperature scan with the model's ground state (9 spins and 9,444 couplings per cell, supercells of some thousands of spins): 17 min on 4 vCPUs (AMD EPYC).", "Together these used 6.7 vCPU-hours."]}}